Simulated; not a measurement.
{"formula": "Y3ScO6", "space_group": "R-3", "property": "band gap", "method": {"name": "HSE06, without phonons or spin–orbit coupling, but for the values that name the coupling", "program": "dft"}, "values": {"band_gap_eV": 6.22, "gap_type": "direct", "valence_top_at": "Γ", "conduction_bottom_at": "Γ", "least_direct_gap_eV": 6.22, "band_gap_with_spin_orbit_eV": 6.2}, "structure": {"cell": {"a": 9.444, "c": 10.956}, "sites": [["Y", "18f", 0.0412, 0.267, 0.2058], ["Sc", "3a", 0, 0, 0], ["Sc", "3b", 0, 0, 0.5], ["O", "18f", 0.0277, 0.1856, 0.8797], ["O", "18f", 0.0274, 0.2092, 0.4033]], "relaxed_in": "r²SCAN", "starting_structure": "a calculated one from the Materials Cloud three-dimensional crystals database, as copied in the data set Massive Atomic Diversity"}, "ground_state": {"method": "r²SCAN", "program": "dft", "energy_above_hull_meV_per_atom": 0, "band_gap_eV": 5.2, "magnetic_order": "none"}, "notes_on_the_results": {"notes": ["The gap with spin–orbit coupling is HSE06's, less the 0.02 eV that the coupling takes from the gap in r²SCAN on this structure."], "on_the_method": {"known_error": "In our tests on 19 crystals other than halides to which it gave over 6 eV, HSE06 missed the measured gap, mostly an edge of absorption, by 0.65 eV on average, and was usually too narrow."}}, "run_times": {"this_property": ["HSE06 single point with band energies (20 atoms, 3×3×3 k-mesh, bands at 4 k-points): 89 s on 16 vCPUs (AMD EPYC).", "r²SCAN+SOC single point with band energies (20 atoms, 54 k-points, with a search for the band edges): 2.4 min on 16 vCPUs (AMD EPYC).", "Together these used 62 vCPU-minutes.", "Of these, the runs added for a study of the band edges with spin–orbit coupling used 38 vCPU-minutes."]}}